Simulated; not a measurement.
{"formula": "GaPoBr", "space_group": "P2_1/c", "property": "point defect", "of": {"defect": "Br on Po's site"}, "method": {"name": "r²SCAN+rVV10 supercell at one k-point, searched from several starting structures in PBEsol, corrected for its size, and set against HSE06's band edges", "program": "VASP 6.6.1, with our DFT code for the band edges and the permittivity, and pydefect 0.10.1 for the correction", "known_error": "This sort of defect wasn't checked systematically, but donors' levels deeper than 0.1 eV were 0.4 eV from measured ones on average, and anion vacancies' 0.6 eV; formation energies were 0.5 eV off for Schottky and Frenkel pairs, nearly all in halides, and a like calculation of neutral oxygen vacancies was 0.8 eV off."}, "notes": ["Charges from +1 to −1 were calculated, in a supercell of 48 atoms whose images lie 11.0 Å apart. There, at one mean-value k-point, away from Γ, VASP relaxed twelve defect structures with PBEsol, and then, with r²SCAN+rVV10, the best at each charge that the defect held. A relaxation stops, often at its first step in the second functional, once it is predicted to gain under 4 meV more in the first or 8 meV in the second, and that gain is counted. One that runs out of steps may have up to 50 meV left. The size correction (after Kumagai and Oba) uses a static permittivity of 6.0 to 12.3 by axis.", "Only the nearest neighbours are listed, so longer bonds may be left out.", "The remaining notes are on the crystal's structure and ground state.", "Nearly all the compounds of Po from which the hull is built are copies of like elements' compounds, so a missing competing phase is likelier than usual.", "Without spin–orbit coupling, the gap in r²SCAN+rVV10 of a compound of Pb, Bi or Po can be far wider than the real one, as it is in PbTe and Bi₂Te₃.", "With spin–orbit coupling a gap in r²SCAN+rVV10 is usually too narrow, so it needn't be nearer the real one than the gap without."], "caution": "Some of these results are doubtful; see the notes after them.", "values": {"host_band_gap_eV": 2.19, "stable_charges": null, "transition_levels": [{"charges": "+1/0", "above_valence_band_eV": null, "below_conduction_band_eV": null}, {"charges": "0/-1", "above_valence_band_eV": null, "below_conduction_band_eV": null}], "formation_energy_with_fermi_level_at_valence_band_top_eV": {"+1": -0.22, "0": null, "-1": 2.8}, "formation_energy_with_fermi_level_in_mid_gap_eV": null, "growth_for_these_energies": {"favours_the_defect": "most", "chemical_potentials_from_elements_at_0_K_eV": {"Br": -1.1, "Po": -0.25}, "in_equilibrium_with": ["solid GaBr₃ from the Materials Project", "solid Ga₃Po₃Br (structure by analogy)"]}, "opposite_growth": {"chemical_potentials_from_elements_at_0_K_eV": {"Br": -1.1, "Po": 0.0}, "in_equilibrium_with": ["elemental Po", "solid Ga₃Po₃Br (structure by analogy)"], "adds_to_formation_energy_eV": 0.25}, "unpaired_electrons": {"+1": 0, "0": 1, "-1": 0}}, "structure": {"cell": {"a": 7.424, "b": 7.317, "c": 8.154, "beta": 117.71}, "sites": [["Ga", "4e", 0.0341, 0.1999, 0.3983], ["Po", "4e", 0.2063, 0.6379, 0.9322], ["Br", "4e", 0.3195, 0.1153, 0.0833]], "relaxed_in": "r²SCAN+rVV10", "starting_structure": "a guess, made by putting other elements into another crystal's structure, with its cell estimated from like compounds, by learned potentials and a fit to DFT's volumes"}, "ground_state": {"method": "r²SCAN+rVV10", "program": "our DFT code", "energy_above_hull_meV_per_atom": 20, "magnetic_order": "none"}, "notes_on_the_results": {"notes": ["Aligned by the mean electrostatic potential, HSE06's valence-band top lies 0.22 eV below r²SCAN+rVV10's, and its conduction-band bottom 0.18 eV above r²SCAN+rVV10's, whose gap is 1.79 eV with the supercell's settings. These values leave out spin–orbit coupling, which narrows the ground state's gap by 0.56 eV. Unless it is said below, a deep level stays put while those edges move, so its depth changes by that edge's shift.", "The charges' crossing (+1/−1) lies 1.51 eV above the valence-band top.", "At a charge of +1, it has 3 Ga at 2.61 to 2.74 Å, where Po had 3 Ga at 2.72 to 2.76 Å, and lies 0.6 Å off the site. At a charge of −1, it has 2 Ga at 2.45 to 2.63 Å, where Po had 3 Ga at 2.72 to 2.76 Å (of which 1 Ga is now 3.17 Å away), and lies 0.9 Å off the site, and one Ga atom has moved 1.1 Å off its site. At a charge of 0 the defect has the localised electron. 38% of its orbital is on one Ga, with 28% in all on two Po and 19% in all on two Br nearby. The Ga's 2 bonds to Br, of 2.32 to 2.71 Å, lengthen by between 0.10 and 0.32 Å, and its 2 bonds to Po, of 2.69 Å, lengthen by between 0.13 and 0.17 Å. The Ga moves 0.36 Å relative to those neighbours.", "The following capture's numbers are only for information, and aren't settled, since the energy of one of its two charges isn't. At a charge of 0 the defect can capture a hole from the valence-band top, which frees 1.30 eV. The atoms then move, by 9.2 amu^½ Å in mass-weighted distance, and give 0.70 eV to phonons, so the emission peaks at 0.59 eV. Of that relaxation, 0.11 eV is the correction for the cell's size, mostly for the ions' polarisation beyond it. The motion and its forces are only those within the cell. By the forces that set off that motion, the phonons' mean energy is 13 meV, and so the Huang–Rhys factor is 53. That makes the band 0.23 eV wide at half its height in the cold, and 0.45 eV at 300 K. The two states' parabolas cross 0.13 eV up, which is the classical barrier to capture without light. Any error in HSE06's gap passes into these energies.", "At a charge of 0 the electron is loosely trapped. In our tests such ones came out up to 1.1 eV deeper than in HSE06, so that charge's energy and levels aren't settled. That charge may be the lowest in mid-gap, so the energy there isn't settled.", "These numbers aren't settled, and are only for information. The charges that came out stable are +1, 0 and −1. With the Fermi level at the valence-band top, the formation energy came out at 1.07 eV at a charge of 0. A localised carrier's energy is from an orbital of the distorted cell without it, and moves with its band edge from r²SCAN to HSE06. Counted from the valence-band top, the runs put the level (+1/0) at 1.29 eV and the level (0/−1) at 1.73 eV. In mid-gap the formation energy came out at 0.88 eV.", "Br₂ is taken as no richer than at 1000 K and 1 bar, and all else is at 0 K. With the Fermi level less than 0.22 eV above the valence-band top its energy is below zero, so it would form until it had pushed the Fermi level back.", "The remaining notes are on the crystal's structure and ground state.", "The crystal lies 20 meV per atom above another structure of this formula, one built by analogy with a form of GaTeCl, in space group Pnnm."]}, "run_times": {"this_property": ["Our DFT code, r²SCAN single point (12 atoms, 30 k-points): 18 s on 4 vCPUs (Intel Xeon).", "Our DFT code, r²SCAN single point (12 atoms, 5×5×5 k-mesh): 14 s on 16 vCPUs (Intel Xeon).", "Our DFT code, r²SCAN single point with band energies (12 atoms, 30 k-points, bands at 85 k-points): 25 s on 16 vCPUs (Intel Xeon).", "Our DFT code, r²SCAN single point with band energies, 3 runs (12 atoms): from 23 s (30 k-points, bands at 10 k-points) to 44 s (48 k-points, bands at 4 k-points) on 4 vCPUs (Intel Xeon), summing to 1.7 min.", "Our DFT code, HSE06 single point with band energies (12 atoms, 30 k-points, bands at 2 k-points): 3.3 min on 16 vCPUs (Intel Xeon).", "Our DFT code, r²SCAN DFPT Γ-point phonons, permittivity and Born charges with their ground state (12 atoms, 36 k-points, 360-point k-mesh for the field's response in a reduced basis): 26 min on 16 vCPUs (Intel Xeon).", "pydefect, finite-size charge corrections, 18 runs: 2 to 4 s each on 4 vCPUs, summing to 44 s.", "Its runs, timed or not, include those on the perfect crystal, and any on an element, but not those behind its hull of competing phases."]}}